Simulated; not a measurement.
{"formula": "C6H12MgO14P2", "space_group": "P-1", "property": "relaxed structure and formation energy", "method": {"name": "r²SCAN+rVV10", "program": "dft", "known_error": "On molecular and organic crystals with hydrogen in our tests, none with a Hubbard U, it put 14 formation energies 0.1 eV per atom below their measured enthalpies, and made volumes 5% too small, on average. Its competing phases and elements may have used any of our builds. Put on one zero, their energies agreed within 0.13 meV per atom in nine of ten, but about one magnetic run in fifty ended in another state."}, "notes": ["The hull is built from a list of measured and predicted phases of these elements, in the same method. Most of those were relaxed by a learned potential and then loosely by DFT, which in a few left the potential's cell as it was.", "The formation energy leaves out zero-point energy, which matters with so much hydrogen.", "An organic compound can lie far above the hull and still keep, since its bonds change only over high barriers.", "The groups are judged by their atoms' distances, and leave out bonds to metals.", "A label such as H1 counts that element's sites, in the structure's order.", "Our list of phases has no other structure of this formula, so none was compared.", "The gap in r²SCAN+rVV10 is typically 20 to 30% too narrow, by our tests."], "structure": {"cell": {"a": 5.046, "b": 5.302, "c": 11.8, "alpha": 87.04, "beta": 88.69, "gamma": 86.47}, "sites": [["Mg", "1a", 0, 0, 0], ["H", "2i", 0.0604, 0.9954, 0.4005], ["H", "2i", 0.2127, 0.1545, 0.7996], ["H", "2i", 0.3022, 0.0626, 0.2839], ["H", "2i", 0.3783, 0.7563, 0.8361], ["H", "2i", 0.4515, 0.3053, 0.5551], ["H", "2i", 0.4408, 0.1263, 0.8883], ["C", "2i", -0.0195, 0.6417, 0.6744], ["C", "2i", 0.1358, 0.1261, 0.3364], ["C", "2i", 0.209, 0.5689, 0.5989], ["P", "2i", 0.2663, 0.4928, 0.1354], ["O", "2i", 0.0879, 0.5482, 0.2494], ["O", "2i", 0.1576, 0.2845, 0.0755], ["O", "2i", 0.2747, 0.7527, 0.0784], ["O", "2i", 0.2794, 0.0471, 0.8632], ["O", "2i", 0.2979, 0.3313, 0.6106], ["O", "2i", 0.3009, 0.7243, 0.5302], ["O", "2i", 0.4486, 0.5823, 0.8188]], "relaxed_in": "r²SCAN+rVV10", "before_relaxation": {"source": "a measured one from the Crystallography Open Database", "space_group": "P-1", "cell": {"a": 5.172, "b": 5.333, "c": 12.184, "alpha": 85.3, "beta": 86.9, "gamma": 86.56}, "sites": [["Mg", "1a", 0, 0, 0], ["H", "2i", 0.028, 0.984, 0.4], ["H", "2i", 0.243, 0.168, 0.805], ["H", "2i", 0.281, 0.047, 0.289], ["H", "2i", 0.378, 0.745, 0.834], ["H", "2i", 0.423, 0.317, 0.55], ["H", "2i", 0.442, 0.133, 0.893], ["C", "2i", 0.0053, 0.6627, 0.6787], ["C", "2i", 0.104, 0.1071, 0.3326], ["C", "2i", 0.2243, 0.5826, 0.6033], ["P", "2i", 0.2457, 0.4822, 0.134], ["O", "2i", 0.0655, 0.5296, 0.2436], ["O", "2i", 0.1494, 0.2751, 0.0769], ["O", "2i", 0.2553, 0.7416, 0.0776], ["O", "2i", 0.2915, 0.0567, 0.8687], ["O", "2i", 0.3079, 0.3508, 0.6136], ["O", "2i", 0.3158, 0.7435, 0.5344], ["O", "2i", 0.4806, 0.591, 0.8205]]}}, "values": {"formation_energy_eV_per_atom": -1.231, "energy_above_hull_meV_per_atom": 132, "cohesive_energy_eV_per_atom": 4.75, "band_gap_eV": 3.71, "gap_is_direct": true, "least_direct_gap_eV": 3.71, "density_g_per_cm3": 2.08, "volume_Å3_per_atom": 8.99, "magnetic_order": "none", "covalent_groups_of_non_metals_per_formula_unit": {"C3H4O6P": 2, "H2O": 2}, "dimensions_of_bonding": 1, "is_polar": false, "nearest_neighbours_Å": {"H–O": 0.97, "H–C": 1.08, "C–O": 1.23, "C–C": 1.33, "P–O": 1.48, "Mg–O": 2.01}, "neighbours": {"Mg": "6 O (2 at 2.01, 2 at 2.05 and 2 at 2.13 Å) [MgO₆ octahedron]", "H1 and H3": "1 C at 1.08 Å", "H2": "1 O at 0.97 Å, facing 1 O at 2.18 Å (O–H···O 144°)", "H4, H5 and H6": "1 O at 1.00 to 1.01 Å, facing 1 O at 1.59 to 1.67 Å (O–H···O 175 to 177°)", "C1": "2 C at 1.33 and 1.48 Å and 1 O at 1.37 Å", "C2": "2 H at 1.08 Å (118° apart) and 1 C at 1.33 Å", "C3": "2 O at 1.23 and 1.31 Å (124° apart) and 1 C at 1.48 Å", "P": "4 O at 1.48 to 1.63 Å", "O1": "1 C at 1.37 Å and 1 P at 1.63 Å (C–O–P 122°)", "O2 and O3": "1 P at 1.48 to 1.50 Å and 1 Mg at 2.01 to 2.05 Å", "O4": "2 H at 0.97 and 1.00 Å (106° apart) and 1 Mg at 2.13 Å", "O5": "1 H at 1.01 Å and 1 C at 1.31 Å", "O6": "1 C at 1.23 Å", "O7": "1 H at 1.00 Å and 1 P at 1.57 Å"}, "lowest_mixture_of_other_formulas": [{"formula": "Mg(H2PO4)2·4H2O", "space_group": "P-1", "share_of_atoms": 0.771, "formation_energy_eV_per_atom": -1.613, "structure_is_from": "the Materials Project"}, {"formula": "C", "share_of_atoms": 0.143}, {"formula": "CO2", "space_group": "Pa-3", "share_of_atoms": 0.086, "formation_energy_eV_per_atom": -1.384, "structure_is_from": "the Materials Project"}], "energy_above_that_mixture_meV_per_atom": 132}, "measured": ["Measured at an unlisted temperature: a = 5.172 Å, b = 5.333 Å, c = 12.184 Å, α = 85.30°, β = 86.90° and γ = 86.56° (Lis, Acta Crystallographica C, 1992; COD 2000995). The relaxed volume is 5.8% smaller. In the measured cell, the relaxed fractional coordinates put every atom within 0.21 Å of its measured place.", "Measured: volume 9.54 Å³/atom (diffraction)."], "notes_on_the_results": {"notes": ["DFT reaches this structure both by itself and after a learned potential has taken the relaxation's first steps. No distortion of lower symmetry was looked for, except any that an order of spins or orbitals brings, so the crystal may be unstable against one.", "Its volume ends 6% smaller than in the measured structure from which it began. The calculation leaves out thermal and zero-point expansion.", "Through its 6 O, Mg shares corners with 4 P. Through its 4 O, P shares corners with 2 Mg. That count leaves out C.", "The strongest bonds, judged by their lengths, form chains, and the shortest contact between those is H–O at 1.59 Å. Between atoms other than H it is O–O at 2.60 Å.", "The formation energy is relative to hcp Mg, H₂ molecules, graphite, black P (measured enthalpies usually start from red P or else from white P, which lies higher) and O₂ molecules.", "The relaxed crystal is itself among the listed phases, and the Materials Project or the COD lists a sample in its space group.", "No moments survive from a start with parallel spins.", "The band gap is direct, at the zone-boundary point k = (0.5, 0.5, 0.5). The conduction bands are as low at the zone-boundary point k = (0.5, 0.5, 0), to within 0.01 eV. Here k is in the reciprocal axes of the conventional cell."]}, "run_times": {"relaxation_and_ground_state": ["The learned potential PET-MAD, first guess at the structure, which DFT may not use (35 atoms): 18 s on 4 vCPUs (Intel Xeon).", "r²SCAN+rVV10 single point, 2 runs (35 atoms, 32 k-points, spin-polarised): 13 s each on 16 vCPUs (AMD EPYC).", "r²SCAN+rVV10 relaxation, 4 runs (35 atoms): from 15 s (18 k-points, 11 steps) to 27 s (32 k-points, 18 steps) on 16 vCPUs (AMD EPYC), summing to 75 s.", "r²SCAN+rVV10 single point with band energies, 3 runs (35 atoms, 32 k-points): from 10 s (bands at 31 k-points) to 20 s (bands at 134 k-points) on 16 vCPUs (AMD EPYC), summing to 40 s.", "Together these used 39 vCPU-minutes."]}}